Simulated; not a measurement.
{"formula": "Ag6RuF12", "space_group": "R-3", "property": "a calculation that gave no result", "of": {"calculation": "the electrons' response", "settings": {"functional": "hse06"}}, "method": {"name": "the electrons' response in HSE06, for the crystal as relaxed in r²SCAN", "program": "dft"}, "notes": ["The remaining notes are on the crystal's structure and ground state.", "r²SCAN can choose the wrong magnetic order, or give one to a crystal that really has none."], "caution": "The crystal's structure or ground state is in some doubt; see the notes after the results.", "structure": {"cell": {"a": 10.084, "c": 9.777}, "sites": [["Ag", "18f", 0.0348, 0.2475, 0.6466], ["Ru", "3a", 0, 0, 0], ["F", "18f", 0.0159, 0.2261, 0.3943], ["F", "18f", 0.0526, 0.1772, 0.8924]], "relaxed_in": "r²SCAN", "starting_structure": "a calculated one from the Alexandria database"}, "ground_state": {"method": "r²SCAN", "program": "dft", "energy_above_hull_meV_per_atom": 12, "magnetic_order": "antiferromagnetic"}, "notes_on_the_results": {"notes": ["The electrons, or their response, did not reach self-consistency.", "The remaining notes are on the crystal's structure and ground state.", "Without a U, the gap in r²SCAN of a compound with moments on an open d shell can be several times too narrow.", "The ground state leaves out spin–orbit coupling, which is strong on Ru, and can change or remove the moments, and with them the order and any gap."]}, "run_times": {"this_calculation": ["HSE06 single point (38 atoms, 3×3×3 k-mesh, spin-polarised): 3.4 min on 16 vCPUs (Intel Xeon).", "HSE06 DFPT permittivity and Born charges with their ground state, stopped by an error, 2 runs (38 atoms, 3×3×3 k-mesh, spin-polarised): 4.7 to 4.8 h each on 32 vCPUs (Intel Xeon).", "Together these used 306 vCPU-hours."]}}